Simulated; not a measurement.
{"formula": "Sc2SnTe4", "space_group": "C2/m", "property": "phonon spectrum", "method": {"name": "harmonic phonons by finite displacements in r²SCAN+rVV10", "program": "The DFT code for the forces and phonopy 4.13 for the interpolation, with our own scripts for the force constants and sums", "known_error": "In our tests on crystals that r²SCAN makes metals without moments, the entropy at 298 K was typically 2% from the measured one and at worst 13% too low (13 crystals), the highest optical frequency at Γ, without any longitudinal shift, typically 4% and at worst 14% (14), and the zone's boundary wasn't tested."}, "notes": ["The force constants are from frozen waves at 6 distinct wavevectors, on a superlattice that is at least 8 Å across. The softest waves were calculated again with more k-points.", "The electrons are smeared by 0.15 eV, which weakens any anomaly that comes from the Fermi surface.", "On a superlattice under 10 Å across the displacements may be off by 5% or more, since it has few of the long waves on which they rest.", "The sums over the modes are given whether or not the crystal survives to each temperature, and leave out anharmonicity, thermal expansion and the electrons' part.", "The k-points can move a metal's low modes far: in our tests a denser mesh raised one by half in one metal, and made a large imaginary one real in another.", "An instability that the Fermi surface causes between the calculated wavevectors could be missed, as could a weak one to a uniform strain.", "The Debye temperature is that of a Debye spectrum with the same mean frequency, and can lie far from the usual one, which rests on the sound waves.", "The dispersion's lines are in the reciprocal axes of the conventional cell, and run from Γ up to the wave that doubles the primitive cell. A point with * is interpolated, which is least sure for the lowest branches, and can make a real mode imaginary. On a superlattice under 10 Å across, a low mode with * can be off by half or more, as one was in our test of HfVGe.", "Wavevectors q are in the reciprocal axes of the conventional cell.", "The values leave out spin–orbit coupling."], "caution": "Some of these results are doubtful; see the notes after them.", "values": {"has_imaginary_modes": false, "highest_frequency_cm-1": 255, "optical_frequencies_at_gamma_cm-1": [57, 66, 70, 72, 81, 84, 89, 90, 99, 107, 123, 126, 168, 169, 174, 185, 239, 243], "frequencies_at_zone_boundary_cm-1": {"q = (0, 0, 1/2)": [21, 40, 45, 46, 63, 64, 69, 77, 89, 91, 100, 101, 111, 119, 125, 168, 170, 200, 201, 232, 241], "q = (1, 0, 1/2)": [25, 29, 54, 60, 64, 66, 66, 76, 88, 98, 98, 108, 109, 122, 132, 167, 170, 188, 203, 226, 236], "q = (1, 0, 0)": [37, 40, 43, 44, 56, 64, 72, 77, 98, 99, 99, 104, 113, 126, 134, 167, 170, 175, 187, 226, 255], "q = (1/2, 1/2, 1/2)": [43, 48, 58, 66, 69, 71, 77, 89, 91, 99, 104, 104, 105, 125, 126, 166, 170, 179, 181, 229, 240], "q = (1/2, 1/2, 0)": [48, 51, 55, 64, 71, 78, 82, 88, 93, 100, 105, 106, 111, 120, 122, 178, 179, 187, 193, 214, 225]}, "dispersion_cm-1": {"(ζ, 0, 0)": {"ζ = 0": [0, 0, 0, 57, 66, 70, 72, 81, 84, 89, 90, 99, 107, 123, 126, 168, 169, 174, 185, 239, 243], "ζ = 1/4*": [12, 13, 21, 56, 66, 70, 73, 80, 86, 90, 90, 100, 110, 122, 126, 168, 169, 174, 185, 237, 245], "ζ = 1/2*": [22, 25, 38, 52, 60, 71, 71, 79, 91, 92, 96, 100, 113, 124, 127, 168, 169, 174, 185, 233, 250], "ζ = 3/4*": [31, 35, 47, 47, 54, 67, 72, 78, 95, 97, 100, 102, 113, 126, 131, 167, 170, 174, 186, 228, 254], "ζ = 1": [37, 40, 43, 44, 56, 64, 72, 77, 98, 99, 99, 104, 113, 126, 134, 167, 170, 175, 187, 226, 255]}, "(0, ζ, 0)": {"ζ = 0": [0, 0, 0, 57, 66, 70, 72, 81, 84, 89, 90, 99, 107, 123, 126, 168, 169, 174, 185, 239, 243], "ζ = 1/4*": [28, 36, 62, 63, 65, 71, 80, 82, 89, 96, 98, 102, 104, 119, 119, 173, 179, 192, 193, 222, 224], "ζ = 1/2*": [50, 53, 57, 62, 67, 79, 80, 90, 95, 97, 102, 108, 108, 119, 124, 179, 179, 190, 190, 218, 221], "ζ = 3/4*": [45, 52, 53, 60, 71, 74, 79, 95, 95, 98, 101, 106, 108, 118, 121, 174, 179, 190, 194, 212, 232], "ζ = 1": [37, 40, 43, 44, 56, 64, 72, 77, 98, 99, 99, 104, 113, 126, 134, 167, 170, 175, 187, 226, 255]}, "(0, 0, ζ)": {"ζ = 0": [0, 0, 0, 57, 66, 70, 72, 81, 84, 89, 90, 99, 107, 123, 126, 168, 169, 174, 185, 239, 243], "ζ = 1/8*": [10, 12, 23, 57, 60, 69, 72, 80, 89, 89, 90, 100, 107, 122, 127, 168, 169, 179, 186, 238, 243], "ζ = 1/4*": [18, 23, 43, 51, 55, 66, 72, 79, 87, 90, 96, 100, 106, 121, 128, 168, 170, 187, 194, 234, 243], "ζ = 3/8*": [22, 33, 45, 51, 58, 64, 70, 78, 88, 90, 99, 100, 109, 120, 126, 168, 170, 192, 203, 231, 242], "ζ = 1/2": [21, 40, 45, 46, 63, 64, 69, 77, 89, 91, 100, 101, 111, 119, 125, 168, 170, 200, 201, 232, 241]}}, "density_of_states": {"bin_width_cm-1": 20, "percent_of_modes": [0, 3, 13, 16, 18, 14, 6, 0, 10, 8, 3, 7, 1]}, "mean_frequency_cm-1": 115, "mean_frequency_by_element_cm-1": {"Sc": 177, "Sn": 74, "Te": 95}, "debye_temperature_of_the_mean_frequency_K": 221, "widest_gap_cm-1": 31, "branch_groups": [{"branches": 15, "range_cm-1": [0, 134], "kinetic_energy_percent": {"Te": 74, "Sn": 20}}, {"branches": 6, "range_cm-1": [165, 255], "kinetic_energy_percent": {"Sc": 83, "Te": 16}}], "zero_point_energy_meV_per_atom": 21.4, "vibrational_free_energy_meV_per_atom": {"50 K": 20, "100 K": 13, "200 K": -15, "298 K": -54, "600 K": -219, "1000 K": -498}, "vibrational_entropy_J_per_K_mol_atoms": {"50 K": 7.6, "100 K": 18.7, "200 K": 33.8, "298 K": 43.3, "600 K": 60.4, "1000 K": 73.1}, "isochoric_heat_capacity_J_per_K_mol_atoms": {"50 K": 12.2, "100 K": 19.5, "200 K": 23.3, "298 K": 24.2, "600 K": 24.7, "1000 K": 24.9}, "isochoric_specific_heat_at_298_K_J_per_g_K": 0.235, "mean_on_site_force_constant_N_per_m": {"Sc": 90, "Sn": 45, "Te": 78}, "rms_displacement_along_one_axis_at_298_K_Å": {"Sc": 0.113, "Sn": 0.135, "Te": 0.107}, "rms_displacement_along_one_axis_at_0_K_Å": {"Sc": 0.051, "Sn": 0.048, "Te": 0.041}, "rms_displacement_by_axis_at_298_K_Å": {"Sc": {"a": 0.12, "b": 0.109, "c": 0.107}, "Sn": {"a": 0.136, "b": 0.125, "c": 0.144}, "Te": {"a": 0.113, "b": 0.102, "c": 0.105}}}, "structure": {"cell": {"a": 16.125, "b": 4.199, "c": 7.226, "beta": 114.55}, "sites": [["Sc", "4i", 0.259, 0, 0.278], ["Sn", "2a", 0, 0, 0], ["Te", "4i", 0.129, 0, 0.4681], ["Te", "4i", 0.3565, 0, 0.0145]], "relaxed_in": "r²SCAN+rVV10", "starting_structure": "a calculated one from the Alexandria database"}, "ground_state": {"method": "r²SCAN+rVV10", "program": "dft", "energy_above_hull_meV_per_atom": 44, "magnetic_order": "none"}, "notes_on_the_results": {"notes": ["The zone's boundary is listed only where a wave doubles the cell. The softest mode there has 73% of its kinetic energy on Te and 19% on Sn. Te moves furthest.", "It's calculated as a metal, without LO–TO splitting, so if the real crystal has a gap, the top of each band of modes may be too low.", "The remaining notes are on the crystal's structure and ground state.", "In r²SCAN+rVV10, a gap as narrow as this crystal's is often half the real one, or less."]}, "run_times": {"this_property": ["r²SCAN+rVV10 single point, 82 runs: from 16 s (7 atoms, 480 k-points) to 2.3 min (14 atoms, 540 k-points) on 16 vCPUs, summing to 80 min.", "phonopy, phonon spectrum and thermal properties from given force constants (7 atoms): 2 s on 4 vCPUs (Intel Xeon).", "phonopy, phonon density of states from given force constants (7 atoms): 1 s on 4 vCPUs (Intel Xeon).", "phonopy, phonon dispersion from given force constants (7 atoms): 1 s on 4 vCPUs (Intel Xeon).", "Together these used 21 vCPU-hours."]}}